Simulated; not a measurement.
{"subject": "A step of wet etching: the Si–N bond of Si(NH₂)₂(OH)–NHSiH₃, attacked in water by OH⁻, with no further water molecules", "context": "The cluster is a free molecule that stands for one site of silicon nitride, with no lattice to hold it. The etchant is met in TMAH, KOH and ammonia baths. Clusters and etchants are crossed systematically, so this needn't be a workable etch, and one step's rate isn't a film's etch rate.", "cluster_smiles": "N[Si:1](N)(O)[NH:2][SiH3]", "etchant_smiles": "[OH-:3]", "numbered_atoms": "1 is the centre, 2 leaves it, and 3 or an atom like it attacks. Protons on N, O, S and halogens are free to move, so the names are of the starting forms.", "total_charge": -1, "method": {"search": "A learned potential (OrbMol-v2), with a correction for the solvent that we fitted to DFT, searched at random for the complexes, intermediates and saddles, with protons passing directly or by way of the other molecules. It kept only paths on which the named etchant breaks the named bond, though a water may bind the centre too, and which leave the cluster's other bonds whole. So an attack by another of the molecules, on another bond or on a capping group may be faster. Most of that search ran on a quicker network that we taught to copy the potential, which then refined the lowest. All structures are closed shells, so no path by way of radicals, or of the solid's own electrons and holes, was searched.", "structures_and_vibrations": "B3LYP-D4 in PySCF, in a C-PCM continuum of water with SMD's radii (but at least 2 Å for metals), then converged the lowest candidates, followed each saddle downhill to both its ends by relaxations in short steps, and gave the vibrations, by differences of its forces. Its basis is def2-SVP on H to F, and def2-TZVP on heavier atoms without the main groups' f functions, with diffuse functions on N, chalcogens and halogens. Every structure, vibration and energy here is from DFT or beyond. ", "energies": "Final energies are single points by PySCF, in the def2-TZVPD basis with density fitting, in SMD's continuum of water at 25 °C, with SMD18's radii for Br and I and at least 2 Å for each metal. Elements past Kr have def2's scalar-relativistic core potentials, and there is no other relativity, no spin–orbit coupling and no counterpoise correction. The second continuum is C-PCM, with 1.2 times the van der Waals radii (1.32 Å for H, and at least 2.4 Å for metals) and no surface tensions. The values in a vacuum are on the same structures. There most ions with two or more negative charges don't bind their last electrons, which only the basis holds in. CCSD(T) is a composite estimate of its basis limit in a vacuum, with ωB97M-V's solvation energy added: Hartree–Fock in quadruple zeta, MP2's correlation extrapolated from triple and quadruple zeta (both by PySCF), and Psi4's DLPNO-CCSD(T) less its local MP2 in triple zeta, with its normal cut-offs, but for a tight one on pairs and looser ones on triples. The bases are jun-cc-pV(n+d)Z for H, B to F and Al to Cl, cc-pwCVnZ for the d block, and aug-cc-pwCVnZ less its highest diffuse shell for the heavier p block, with core potentials from Cu on. The d block's outer cores and the heavier p block's d shells are correlated, and other cores are frozen. On 14 small reactions of ours, the local approximation was 0.014 eV (0.6% of their mean size) from canonical CCSD(T) on average, and at most 0.04 eV (3%), and bound every complex a little too weakly.", "charges_and_bond_orders": "Charges, Wiberg's bond orders (both in intrinsic atomic orbitals) and frontier levels are ωB97M-V's in SMD. Atoms are numbered by their lines in that point's own structure, and angles are in degrees.", "free_energies": "A free energy adds to each method's energy the zero-point and thermal terms of a rigid rotor and harmonic oscillator, with Grimme's free-rotor entropy for soft modes, at 1 mol/L. Each state is the lowest arrangement that was found for it, with no symmetry number or entropy of conformers, so values are for one bond. Changes of conformer and of hydrogen bonds, the moves of protons away from an intermediate's centre or within the reactants' and products' complexes, and a metal's uptake of water are all taken to be fast.", "barriers_and_rates": "The barrier is the largest rise in free energy along the path, from the separate reactants, their complex, or any intermediate that is reached before that rise's top. B3LYP-D4, with estimated thermal terms, judges which minima off the path are so reached. But where such a minimum seemed deep enough to raise the barrier, and its way in lay within about 30 kJ/mol of that top, ωB97M-V at 25 °C settles it for all methods. Every method's barrier is along the path that is lowest by ωB97M-V, which needn't be its own lowest. Rates are Eyring's, with no tunnelling or recrossing. The continuum is that of pure water at 25 °C at every temperature, which is a rough stand-in for a hot or concentrated bath, and its own entropy is counted in the energy. Bringing molecules together costs a gas's entropy here, so a barrier from the separate reactants probably grows too fast with temperature, by roughly 15 kJ/mol in 100 K, and these rates give no reliable activation energy."}, "known_errors": "These calculations missed their check against measurements, in every method. On 31 measured rates of molecules in water, ωB97M-V's barriers are 13 kJ/mol (17%) off on average, which is over a hundredfold in rate. It orders 49 of 53 clearly different pairs of molecules' rates rightly, but its differences are about as far off as the measured ones are large. Against 19 etch rates of Si, Ge and their compounds, each taken as one site's barrier, it's 27 kJ/mol (30%) off, and orders only 16 of 21 clear pairs rightly, so it doesn't predict selectivities. Its 22 activation energies are 30 kJ/mol (51%) too low on average. No molecule tested an oxidation, fluoride's attack on Si, or any bond of Si or Ge but Si–O, and nothing tested HfO₂, ZrO₂, a low-k film or any III–V compound but AlN. For Si–N bonds, ωB97M-V's barriers are 38 kJ/mol (40%) too low on average against six etch rates of silicon nitride, and they wrongly make it faster than silica in dilute HF. The continuum alone hydrates a small ion too weakly, so with few waters the separate reactants lie too high, by tens of kJ/mol where there are none, and the levels above them are too low. The barrier can still be much higher, with so little water to carry a proton or hydrate the group that leaves. Water's own path also runs in such a bath, so a barrier above water's doesn't mean that this etchant slows the step. In our own tests, three new searches in place of the one, with an earlier and less thorough way of following them up, moved 102 barriers by 4 kJ/mol (6%) on average, 13 of them by over 10, and by at most 26. Converging and vibrating the structures again in a triple-zeta basis on every atom moved 21 smaller cases' barriers by 1.2 kJ/mol (1.4%) on average, and by at most 4. The forces leave out the grid's response. Adding it, on a finer grid, moved 34 structures' free energies by 0.3 kJ/mol on average (0.4% of a typical barrier), and by at most 3.", "separate_reactants": {"about": "The zero of every level is the cluster alone at 1 mol/L, and the etchant together with its waters at 1 mol/L, each in the continuum.", "cluster": {"centre": "Si2", "centre's_charge": 1.8, "centre's_neighbours": [{"atoms": "Si2–N5", "group": "NH(Si), which leaves", "length_ang": 1.723, "bond_order": 0.75, "charge": -1.21, "hydrogen_bonds_accepted": 0}, {"atoms": "Si2–N1", "group": "NH₂", "length_ang": 1.705, "bond_order": 0.84, "charge": -1.05, "hydrogen_bonds_accepted": 0, "angle_from_the_leaving_atom": 107}, {"atoms": "Si2–N3", "group": "NH₂", "length_ang": 1.713, "bond_order": 0.81, "charge": -1.06, "hydrogen_bonds_accepted": 0, "angle_from_the_leaving_atom": 121}, {"atoms": "Si2–O4", "group": "OH", "length_ang": 1.667, "bond_order": 0.7, "charge": -0.92, "hydrogen_bonds_accepted": 0, "angle_from_the_leaving_atom": 100}], "highest_filled_eV": -9.376, "lowest_empty_eV": 0.776}, "etchant_with_its_waters": {"molecules": "OH⁻", "highest_filled_eV": -9.125}}, "mechanism": "associative: the centre takes a new group, and the bond breaks afterwards", "lowest_path_found": [{"point": "the reactants' complex", "molecules": "Si₂H₈N₃O⁻ + H₂O", "free_energy_at_25_C_kJ_per_mol": {"ωB97M-V": -29.5, "PBE0-D3(BJ)": -33.6, "r²SCAN-D4": -38.6, "LC-ωPBE-D3(BJ)": -26.1, "CCSD(T)": -31.9, "ωB97M-V in C-PCM": -50.1}, "energy_without_thermal_terms_by_ωB97M-V_kJ_per_mol": -62.6, "centre": "Si2", "centre's_charge": 1.74, "centre's_neighbours": [{"atoms": "Si2–N5", "group": "NH(Si), which leaves", "length_ang": 1.754, "bond_order": 0.67, "charge": -1.21, "hydrogen_bonds_accepted": 0}, {"atoms": "Si2–N1", "group": "NH₂", "length_ang": 1.742, "bond_order": 0.75, "charge": -1.07, "hydrogen_bonds_accepted": 0, "angle_from_the_leaving_atom": 115}, {"atoms": "Si2–N3", "group": "NH₂", "length_ang": 1.739, "bond_order": 0.76, "charge": -1.07, "hydrogen_bonds_accepted": 0, "angle_from_the_leaving_atom": 104}, {"atoms": "Si2–O4", "group": "O", "length_ang": 1.599, "bond_order": 0.96, "charge": -1.16, "hydrogen_bonds_accepted": 1, "angle_from_the_leaving_atom": 107}]}, {"point": "saddle 1", "what": "Between the two ends of its descents, Si2–O7 forms and H12 moves from O7 to O4.", "unstable_mode_per_cm": "199i", "that_mode_mostly_changes": ["Si2–O7"], "free_energy_at_25_C_kJ_per_mol": {"ωB97M-V": 30.7, "PBE0-D3(BJ)": 34.1, "r²SCAN-D4": 27.3, "LC-ωPBE-D3(BJ)": 38.5, "CCSD(T)": 32.9, "ωB97M-V in C-PCM": 9.6}, "energy_without_thermal_terms_by_ωB97M-V_kJ_per_mol": -6.7, "centre": "Si2", "centre's_charge": 1.75, "centre's_neighbours": [{"atoms": "Si2–N5", "group": "NH(Si), which leaves", "length_ang": 1.762, "bond_order": 0.69, "charge": -1.2, "hydrogen_bonds_accepted": 0}, {"atoms": "Si2–N1", "group": "NH₂", "length_ang": 1.732, "bond_order": 0.78, "charge": -1.06, "hydrogen_bonds_accepted": 0, "angle_from_the_leaving_atom": 102}, {"atoms": "Si2–N3", "group": "NH₂", "length_ang": 1.732, "bond_order": 0.78, "charge": -1.05, "hydrogen_bonds_accepted": 0, "angle_from_the_leaving_atom": 102}, {"atoms": "Si2–O4", "group": "OH", "length_ang": 1.68, "bond_order": 0.68, "charge": -0.95, "hydrogen_bonds_accepted": 0, "angle_from_the_leaving_atom": 97}, {"atoms": "Si2–O7", "group": "OH", "length_ang": 2.422, "bond_order": 0.2, "charge": -1.11, "hydrogen_bonds_accepted": 0, "angle_from_the_leaving_atom": 172}]}, {"point": "intermediate 1", "what": "an adduct", "molecules": "Si₂H₁₀N₃O₂⁻", "free_energy_at_25_C_kJ_per_mol": {"ωB97M-V": -10.9, "PBE0-D3(BJ)": -6.6, "r²SCAN-D4": -14.6, "LC-ωPBE-D3(BJ)": -4.1, "CCSD(T)": -12.4, "ωB97M-V in C-PCM": -37.3}, "energy_without_thermal_terms_by_ωB97M-V_kJ_per_mol": -58.8, "centre": "Si2", "centre's_charge": 1.73, "centre's_neighbours": [{"atoms": "Si2–N5", "group": "NH(Si), which leaves", "length_ang": 1.772, "bond_order": 0.67, "charge": -1.19, "hydrogen_bonds_accepted": 0}, {"atoms": "Si2–N1", "group": "NH₂", "length_ang": 1.762, "bond_order": 0.73, "charge": -1.06, "hydrogen_bonds_accepted": 0, "angle_from_the_leaving_atom": 120}, {"atoms": "Si2–N3", "group": "NH₂", "length_ang": 1.764, "bond_order": 0.74, "charge": -1.06, "hydrogen_bonds_accepted": 0, "angle_from_the_leaving_atom": 119}, {"atoms": "Si2–O4", "group": "OH", "length_ang": 1.821, "bond_order": 0.49, "charge": -0.97, "hydrogen_bonds_accepted": 0, "angle_from_the_leaving_atom": 90}, {"atoms": "Si2–O7", "group": "OH", "length_ang": 1.808, "bond_order": 0.52, "charge": -0.99, "hydrogen_bonds_accepted": 0, "angle_from_the_leaving_atom": 88}]}, {"point": "saddle 2", "what": "Between the two ends of its descents, Si2–N5 breaks and H17 moves from O7 to N5.", "unstable_mode_per_cm": "195i", "that_mode_mostly_changes": ["Si2–N5", "N5–H17"], "free_energy_at_25_C_kJ_per_mol": {"ωB97M-V": 40.6, "PBE0-D3(BJ)": 39.8, "r²SCAN-D4": 31.7, "LC-ωPBE-D3(BJ)": 51.5, "CCSD(T)": 40.6, "ωB97M-V in C-PCM": 10.8}, "energy_without_thermal_terms_by_ωB97M-V_kJ_per_mol": 3.9, "centre": "Si2", "centre's_charge": 1.8, "centre's_neighbours": [{"atoms": "Si2–N5", "group": "NH(Si), which leaves", "length_ang": 2.545, "bond_order": 0.19, "charge": -1.24, "hydrogen_bonds_accepted": 1}, {"atoms": "Si2–N1", "group": "NH₂", "length_ang": 1.733, "bond_order": 0.77, "charge": -1.06, "hydrogen_bonds_accepted": 0, "angle_from_the_leaving_atom": 85}, {"atoms": "Si2–N3", "group": "NH₂", "length_ang": 1.728, "bond_order": 0.77, "charge": -1.06, "hydrogen_bonds_accepted": 0, "angle_from_the_leaving_atom": 83}, {"atoms": "Si2–O4", "group": "OH", "length_ang": 1.697, "bond_order": 0.66, "charge": -0.95, "hydrogen_bonds_accepted": 0, "angle_from_the_leaving_atom": 172}, {"atoms": "Si2–O7", "group": "OH", "length_ang": 1.67, "bond_order": 0.7, "charge": -0.98, "hydrogen_bonds_accepted": 0, "angle_from_the_leaving_atom": 72}], "other_changing_bonds": [{"atoms": "N5–H17", "length_ang": 1.742, "bond_order": 0.13}]}, {"point": "the products' complex", "molecules": "SiH₅N₂O₂⁻ + SiH₅N", "free_energy_at_25_C_kJ_per_mol": {"ωB97M-V": -44.1, "PBE0-D3(BJ)": -45.1, "r²SCAN-D4": -53.5, "LC-ωPBE-D3(BJ)": -36.8, "CCSD(T)": -45.5, "ωB97M-V in C-PCM": -62.7}, "energy_without_thermal_terms_by_ωB97M-V_kJ_per_mol": -82.7, "centre": "Si2", "centre's_charge": 1.76, "centre's_neighbours": [{"atoms": "Si2–N5", "group": "NH₂(Si), which leaves", "length_ang": 3.493, "bond_order": 0, "charge": -1.04, "hydrogen_bonds_accepted": 1}, {"atoms": "Si2–N1", "group": "NH₂", "length_ang": 1.74, "bond_order": 0.74, "charge": -1.08, "hydrogen_bonds_accepted": 0}, {"atoms": "Si2–N3", "group": "NH₂", "length_ang": 1.739, "bond_order": 0.74, "charge": -1.08, "hydrogen_bonds_accepted": 0}, {"atoms": "Si2–O4", "group": "OH", "length_ang": 1.692, "bond_order": 0.66, "charge": -0.97, "hydrogen_bonds_accepted": 0}, {"atoms": "Si2–O7", "group": "O", "length_ang": 1.593, "bond_order": 1.02, "charge": -1.22, "hydrogen_bonds_accepted": 1}]}], "barrier": {"at_25_C_kJ_per_mol": {"ωB97M-V": 70.1, "PBE0-D3(BJ)": 73.3, "r²SCAN-D4": 70.3, "LC-ωPBE-D3(BJ)": 77.6, "CCSD(T)": 72.5, "ωB97M-V in C-PCM": 60.9}, "range_over_the_methods_kJ_per_mol": 16.7, "that_range_as_percent_of_ωB97M-V's_barrier": 24, "by_ωB97M-V_it_runs": "from the reactants' complex to saddle 2", "its_parts_by_ωB97M-V_kJ_per_mol": {"energy_in_a_vacuum": 25.9, "the_continuum": 40.6, "zero_point_energy": -1.7, "thermal_enthalpy": -3.6, "minus_T_times_entropy": 8.8}, "the_same_rise_by_the_structures'_B3LYP-D4_kJ_per_mol": 89.9}, "rates": [{"celsius": 25, "barrier_by_ωB97M-V_kJ_per_mol": 70.1, "log10_of_the_rate_per_second_with_1_mol_per_L_of_etchant": {"ωB97M-V": 0.5, "PBE0-D3(BJ)": -0.1, "r²SCAN-D4": 0.5, "LC-ωPBE-D3(BJ)": -0.8, "CCSD(T)": 0.1, "ωB97M-V in C-PCM": 2.1}, "log10_of_the_dilute_rate_constant_from_the_separate_reactants_by_ωB97M-V_L_per_mol_s": 5.7}, {"celsius": 80, "barrier_by_ωB97M-V_kJ_per_mol": 71.3, "log10_of_the_rate_per_second_with_1_mol_per_L_of_etchant": {"ωB97M-V": 2.3, "PBE0-D3(BJ)": 1.8, "r²SCAN-D4": 2.3, "LC-ωPBE-D3(BJ)": 1.2, "CCSD(T)": 2.0, "ωB97M-V in C-PCM": 3.7}}], "net_reaction": {"about": "That bond's reaction with the neutral reagent, between separate molecules in the continuum with no explicit water, each at 1 mol/L but for water, which is pure. Against eight measured equilibria, ωB97M-V's net reactions are 28 kJ/mol (109%) too favourable for the four in which HF replaces a borate's OH, and 6 (47%) off on average for the rest.", "smiles": "N[Si](N)(O)N[SiH3] + O >> N[SiH3] + N[Si](N)(O)O", "free_energy_at_25_C_kJ_per_mol": {"ωB97M-V": -39.7, "PBE0-D3(BJ)": -37.1, "r²SCAN-D4": -42.0, "LC-ωPBE-D3(BJ)": -36.2, "CCSD(T)": -38.1, "ωB97M-V in C-PCM": -42.7}, "energy_without_thermal_terms_by_ωB97M-V_kJ_per_mol": -24.9}, "starts_in_the_search": 10182, "series": ["Si–NHSiH₃, with NH₂ or OH on the centre, in which what changes is the number of OH groups on the centre", "Si(NH₂)₂(OH)–NHSiH₃ with each etchant"], "structures_ang": {"the separate cluster": ["N -0.468 0.579 2.081", "Si -0.015 0.574 0.437", "N 1.290 1.677 0.331", "O -1.118 1.071 -0.710", "N 0.180 -1.072 -0.034", "Si -0.251 -1.839 -1.521", "H -0.494 1.441 2.620", "H -1.112 -0.114 2.453", "H 1.650 1.953 -0.581", "H 2.042 1.643 1.017", "H -1.260 2.024 -0.802", "H 0.674 -1.667 0.631", "H -1.722 -1.955 -1.709", "H 0.326 -3.207 -1.509", "H 0.279 -1.109 -2.703"], "the reactants' complex": ["N -0.452 1.734 -1.777", "Si -0.432 0.547 -0.502", "N -2.066 -0.047 -0.528", "O 0.160 1.203 0.830", "N 0.535 -0.875 -0.841", "Si 1.963 -1.346 -0.012", "O -0.413 0.105 3.095", "H 0.368 2.332 -1.867", "H -0.752 1.439 -2.705", "H -2.825 0.627 -0.440", "H -2.281 -0.875 0.025", "H -1.150 0.619 3.453", "H 0.271 -1.450 -1.640", "H 1.736 -1.680 1.421", "H 2.508 -2.564 -0.673", "H 3.034 -0.310 -0.030", "H -0.202 0.541 2.191"], "saddle 1": ["N 1.301 0.579 1.436", "Si 0.114 -0.185 0.431", "N 0.237 -1.902 0.236", "O -1.448 0.433 0.452", "N 0.564 0.405 -1.167", "Si -0.417 1.189 -2.331", "O -0.788 -0.821 2.587", "H 1.621 1.502 1.150", "H 1.174 0.534 2.443", "H 0.807 -2.233 -0.540", "H 0.360 -2.493 1.052", "H -1.756 0.138 1.339", "H 1.527 0.238 -1.454", "H -1.613 0.397 -2.736", "H -0.937 2.515 -1.888", "H 0.400 1.422 -3.554", "H -1.148 -1.718 2.544"], "intermediate 1": ["N -0.941 -1.840 -0.275", "Si -0.354 -0.198 -0.525", "N 0.151 0.349 -2.123", "O 1.328 -0.808 -0.186", "N -0.211 0.918 0.844", "Si 1.040 0.921 2.006", "O -2.032 0.418 -0.791", "H -0.326 -2.522 0.161", "H -1.899 -1.972 0.039", "H -0.547 0.630 -2.807", "H 0.943 -0.092 -2.584", "H 2.009 -0.216 -0.530", "H -1.011 1.516 1.038", "H 1.227 -0.353 2.760", "H 0.689 1.952 3.032", "H 2.386 1.306 1.491", "H -2.452 -0.008 -1.550"], "saddle 2": ["N -0.232 0.873 1.370", "Si -1.238 0.278 0.091", "N -1.284 1.055 -1.451", "O -2.769 0.769 0.635", "N 0.899 -0.760 -0.822", "Si 2.308 -1.095 0.037", "O -1.423 -1.382 0.070", "H -0.591 1.677 1.882", "H 0.763 0.987 1.199", "H -1.894 1.867 -1.536", "H -0.407 1.217 -1.937", "H -3.067 0.346 1.451", "H 1.038 -0.529 -1.808", "H 1.974 -1.812 1.307", "H 3.127 0.088 0.499", "H 3.326 -1.959 -0.659", "H -0.531 -1.621 -0.327"], "the products' complex": ["N -2.265 -0.804 -1.484", "Si -1.485 -0.392 0.015", "N -2.634 -0.923 1.208", "O -0.123 -1.394 -0.045", "N 1.768 0.615 0.792", "Si 2.875 1.102 -0.437", "O -1.035 1.108 0.306", "H -3.174 -0.385 -1.672", "H -1.701 -0.771 -2.332", "H -2.489 -0.620 2.170", "H -2.934 -1.896 1.200", "H 0.679 -0.921 0.273", "H 2.090 0.621 1.760", "H 3.284 2.537 -0.405", "H 4.116 0.293 -0.324", "H 2.232 0.853 -1.751", "H 0.796 0.977 0.726"]}, "run_times": ["search by a learned potential (OrbMol-v2) plus a model of solvation, 3 runs (11 to 17 atoms): 59 to 959 s each on 16 vCPUs (AMD EPYC, Intel Xeon).", "convergence of saddles, with the descents to their ends, by B3LYP-D4 in C-PCM water, in PySCF, 2 runs (17 atoms): 416 to 422 s each on 4 vCPUs (AMD EPYC).", "relaxation of the lowest candidates by B3LYP-D4 in C-PCM water, in PySCF, 8 runs (2 to 17 atoms): 13 to 279 s each on 4 vCPUs (AMD EPYC).", "vibrations by B3LYP-D4 in C-PCM water, in PySCF, 6 runs (15 to 17 atoms): 123 to 232 s each on 16 vCPUs (AMD EPYC, Intel Xeon).", "search by a learned potential (OrbMol-v2) plus a model of solvation, 3 runs (2 to 7 atoms): 10 to 22 s each on 4 vCPUs (AMD EPYC).", "vibrations by B3LYP-D4 in C-PCM water, in PySCF, 4 runs (2 to 11 atoms): 4 to 155 s each on 4 vCPUs (AMD EPYC).", "def2-TZVPD single points in PySCF, in four functionals in SMD water, and in ωB97M-V also in C-PCM and a vacuum, 10 runs (2 to 17 atoms): 11 to 311 s each on 4 vCPUs (AMD EPYC, Intel Xeon)."]}